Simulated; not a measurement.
{"formula": "KNa2POS3", "space_group": "Cm", "property": "refractive index and optical absorption", "method": {"name": "r²SCAN by independent particles, moved to HSE06's gap, without excitons, local fields, phonons or spin–orbit coupling", "program": "dft", "known_error": "In our tests on 54 crystals with direct gaps over 1.2 eV, it missed the refractive index measured below the gap by 3% on average, while Abbe numbers were about a quarter too high, and absorption near the edge was often only half the measured."}, "notes": ["Local fields, which are strong in a molecule or a molecular ion, would lower the index most along its bonds, and can halve the birefringence.", "Coordinates of k are in the reciprocal axes of the conventional cell.", "The remaining notes are on the crystal's structure and ground state.", "The gap in r²SCAN is typically 20 to 30% too narrow, by our tests."], "values": {"refractive_index_at_long_wavelengths": 1.85, "electronic_permittivity": 3.42, "refractive_index_at_589_nm": 1.89, "refractive_index_at_589_nm_by_polarisation": {"at 8° from c": 1.81, "along b": 1.93, "nearly perpendicular to the bc plane": 1.94}, "birefringence_at_long_wavelengths": 0.114, "birefringence_at_589_nm": 0.131, "abbe_number": 28, "onset_of_direct_absorption_at_1_per_μm_eV": 4.8, "onset_above_band_gap_eV": 0.53, "onset_of_direct_absorption_at_10_per_μm_eV": 5.53, "direct_absorption_at_589_nm_per_μm": 0, "efficiency_of_an_ideal_solar_cell_0.5_μm_thick_by_direct_absorption_percent": 0.0}, "structure": {"cell": {"a": 7.748, "b": 9.557, "c": 5.748, "beta": 124.32}, "sites": [["K", "2a", 0, 0, 0], ["Na", "4b", 0.0228, 0.2825, 0.4739], ["P", "2a", 0.4754, 0, 0.012], ["O", "2a", 0.4546, 0, 0.2615], ["S", "2a", 0.1872, 0, 0.6372], ["S", "4b", 0.1339, 0.3234, 0.028]], "relaxed_in": "r²SCAN", "starting_structure": "a calculated one from the Open Quantum Materials Database"}, "ground_state": {"method": "r²SCAN", "program": "dft", "energy_above_hull_meV_per_atom": 26, "magnetic_order": "none"}, "notes_on_the_results": {"notes": ["Every transition is moved up by 0.76 eV, which makes the least direct gap 4.39 eV, as in HSE06. The band gap in HSE06 is 4.26 eV, and without phonons nothing is absorbed between the two.", "The transition across r²SCAN's least direct gap, at the zone-boundary point k = (1, 0, −0.5), is forbidden or nearly so: its Kane energy 2|p|²/m is under 0.01 eV. The first transition at that point whose mean Kane energy is 1 eV or more lies 1.51 eV higher.", "Direct absorption that is under 1 per μm, but can still matter in a thick piece, begins at the least direct gap of 4.39 eV.", "Some polarisation reaches 1 per μm at 4.74 eV, and at 5.10 eV all of them do, a spread of 0.36 eV. The first polarisation lies nearly perpendicular to the bc plane and the last at 18° from c, 76° apart. In between, the strongest absorption falls back to 2.0 per μm, at 4.93 eV.", "Up to 11 eV, the mean ε₂, smoothed by 0.1 eV, has peaks of 4.9 at 6.4 eV, 7.6 at 7.4 eV, 4.4 at 8.8 eV and 4.6 at 9.6 eV.", "The onsets share the error of HSE06's gap. In our tests on crystals other than halides to which it gave 4 to 6 eV, HSE06 missed 14 measured band gaps by 0.4 eV on average, nearly always too narrow, and 28 edges of absorption by as much, either way."]}, "run_times": {"this_property": ["HSE06 single point with band energies (8 atoms, 36 k-points, bands at 6 k-points): 17 s on 16 vCPUs (Intel Xeon).", "r²SCAN single point with independent-particle optics (8 atoms, 90 k-points, 62 bands, k·p interpolation between the k-points): 34 s on 4 vCPUs (Intel Xeon).", "r²SCAN single point with independent-particle optics (8 atoms, 90 k-points, 1 k-point for the optics, 18 empty bands): 13 s on 4 vCPUs (Intel Xeon).", "Together these used 7.7 vCPU-minutes."]}}